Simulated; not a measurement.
{"formula": "CaZrO3", "space_group": "R3c", "property": "relaxed structure and formation energy", "method": {"name": "r²SCAN", "program": "dft", "known_error": "On oxides and halides in our tests, it missed measured formation enthalpies by 0.07 eV per atom and volumes by 1% on average. Its competing phases and elements may have used any of our builds. Put on one zero, their energies agreed within 0.13 meV per atom in nine of ten, but about one magnetic run in fifty ended in another state."}, "notes": ["A learned potential took the relaxation's first steps, and DFT finished it. No distortion of lower symmetry was looked for, except any that an order of spins or orbitals brings, so the crystal may be unstable against one.", "The hull is built from a list of measured and predicted phases of these elements, in the same method. Most of those were relaxed by a learned potential and then loosely by DFT, which in a few left the potential's cell as it was.", "In our tests the cohesive energies of 22 transition metals missed by 0.4 eV per atom on average, and a compound carries its elements' errors in proportion.", "The formation energy is relative to fcc Ca, ω-Zr (lower in r²SCAN than its usual form) and O₂ molecules.", "The gap in r²SCAN is typically 20 to 30% too narrow, by our tests."], "structure": {"cell": {"a": 5.653, "c": 14.361}, "sites": [["Ca", "6a", 0, 0, 0], ["Zr", "6a", 0, 0, 0.2253], ["O", "18b", 0.075, 0.3481, 0.2942]], "relaxed_in": "r²SCAN", "before_relaxation": {"source": "a calculated one from the Open Quantum Materials Database", "space_group": "R3c", "cell": {"a": 5.66, "c": 14.432}, "sites": [["Ca", "6a", 0, 0, 0], ["Zr", "6a", 0, 0, 0.2246], ["O", "18b", 0.0714, 0.3497, 0.2925]]}}, "values": {"formation_energy_eV_per_atom": -3.583, "energy_above_hull_meV_per_atom": 12, "cohesive_energy_eV_per_atom": 6.84, "band_gap_eV": 4.98, "gap_is_direct": false, "least_direct_gap_eV": 5.07, "density_g_per_cm3": 4.49, "volume_Å3_per_atom": 13.25, "magnetic_order": "none", "dimensions_of_bonding": 3, "is_polar": true, "nearest_neighbours_Å": {"Zr–O": 2.05, "Ca–O": 2.34}, "neighbours": {"Ca": "6 O (3 at 2.34 and 3 at 2.47 Å)", "Zr": "6 O (3 at 2.05 and 3 at 2.17 Å) [ZrO₆ octahedron, angles 83 to 99°]", "O": "2 Zr at 2.05 and 2.17 Å and 2 Ca at 2.34 and 2.47 Å"}, "shortest_distances_of_other_pairs_Å": {"Ca–Zr": 3.23}, "lowest_mixture_of_other_formulas": [{"formula": "Ca2ZrO4", "space_group": "Pbam", "share_of_atoms": 0.583, "formation_energy_eV_per_atom": -3.494, "structure_is_by_analogy": true}, {"formula": "Ca2Zr7O16", "space_group": "R-3", "share_of_atoms": 0.417, "formation_energy_eV_per_atom": -3.687, "structure_is_by_analogy": true}], "energy_above_that_mixture_meV_per_atom": -8}, "measured": ["Measured on CaZrO3 (perovskite type, Pnma): density 4.621 g/cm³ (X-ray cell volume).", "Measured on CaZrO3 (Pnma): formation enthalpy -1765.2 kJ/mol (298 K).", "Measured on CaZrO3 (Pnma): formation enthalpy -1766.9 kJ/mol (298 K).", "Measured on CaZrO3 (perovskite, Pnma): formation enthalpy -3.6625 eV/atom (298.15 K).", "Measured on CaZrO3 (Pm-3m): volume 12.99 Å³/atom (diffraction)."], "notes_on_the_results": {"notes": ["Through its 6 O, Ca shares a face with 1 Zr, edges with 3 Zr, and corners with 6 Ca (Ca–O–Ca 115°) and 3 Zr. Through its 6 O, Zr shares a face with 1 Ca, edges with 3 Ca, and corners with 3 Ca and 6 Zr (Zr–O–Zr 147°).", "The crystal lies 12 meV per atom above another structure of this formula, a measured one (COD 1532747) in space group Pnma. That structure has a formation energy of −3.595 eV per atom and 12.9 Å³ per atom, and is listed with 20 atoms in its primitive cell. On its own mesh of k-points, that structure's gap is 4.6 eV in r²SCAN.", "No moments survive from a start with parallel spins.", "The band gap is indirect, from a point near k = (0.14, 0.43, 1) to a point near k = (0.02, 0.13, 0.04). The least direct gap lies at a point near k = (0.05, 0.16, 0.04). Here k is in the reciprocal axes of the conventional cell."]}, "run_times": {"relaxation_and_ground_state": ["The learned potential PET-MAD, first guess at the structure, which DFT may not use (10 atoms): 9 s on 4 vCPUs (AMD EPYC).", "r²SCAN single point, 2 runs (10 atoms): 8 s (4×4×4 k-mesh, spin-polarised) and 9 s (7×7×7 k-mesh) on 4 vCPUs (AMD EPYC).", "r²SCAN relaxation (10 atoms, 4×4×4 k-mesh, 4 steps): 4 s on 4 vCPUs (AMD EPYC).", "r²SCAN single point with band energies, 3 runs (10 atoms, 4×4×4 k-mesh): from 8 s (bands at 19 k-points) to 11 s (bands at 62 k-points) on 4 vCPUs, summing to 29 s.", "Together these used 3.9 vCPU-minutes."]}}